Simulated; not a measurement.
{"formula": "Rh5IrGa6", "space_group": "Immm", "property": "Mössbauer parameters", "of": {"nucleus": "193Ir"}, "method": {"name": "r²SCAN", "program": "our DFT code", "known_error": "In our tests its isomer shifts missed 7 measured ones by 0.12 mm/s on average, of a range of 2.5, but none was in an alloy."}, "notes": ["The parameters are for atoms at rest. They are calculated with harder PAW data than usual. Velocities are for the γ ray of 73 keV. The splitting has the sign of eQVzz, for the ground level's tabulated quadrupole moment Q of +751 mb (Stone, IAEA, INDC(NDS)-0833, 2021).", "The isomer shift is against Ir metal, from the density at the nucleus by a straight line that is fitted to the measured shifts of 7 sites. So few sites make the known error itself unsure, and five of them are complex ions, which we calculated in salts of our own choice. We have compared this nucleus's splitting with measurement in only one oxide, where they agreed.", "Spin–orbit coupling is left out, which can move the gradients at and beside Ir. In our tests it moved some heavy elements' by next to nothing, and Bi's in Bi₂Se₃ by over half.", "In our repeats, our DFT code's and VASP's largest splittings of this nucleus differed by over a quarter in 8 of 34 crystals."], "caution": "Some of these results are doubtful; see the notes after them.", "structure": {"cell": {"a": 4.257, "b": 6, "c": 12.771}, "sites": [["Rh", "2a", 0, 0, 0], ["Rh", "4i", 0, 0, 0.334], ["Rh", "4j", 0.5, 0, 0.1675], ["Ir", "2d", 0.5, 0, 0.5], ["Ga", "4h", 0, 0.252, 0.5], ["Ga", "8l", 0, 0.249, 0.1672]], "relaxed_in": "r²SCAN", "starting_structure": "a calculated one from the Alexandria database"}, "values": {"sites": {"Ir": {"isomer_shift_mm_per_s": -1.13}}}, "ground_state": {"method": "r²SCAN", "program": "our DFT code", "energy_above_hull_meV_per_atom": 0, "magnetic_order": "none"}, "notes_on_the_results": {"notes": ["At Ir, a coarser mesh of k-points changes the quadrupole splitting by 0.10 mm/s.", "So its gradient, in 10²¹ V/m², isn't given as a value: Vzz = −1.07 along a and η = 0.40.", "By Löwdin's projections, Ir's d orbitals hold 8.15 electrons, and dxy + dx²−y² − (dxz + dyz)/2 − dz² is −0.02, with z along the axis of Vzz. These counts move charge from anions to cations, so they compare only between sites with like neighbours, and to about 0.03 electron. A positive imbalance makes Vzz more positive, but uneven p orbitals, which aren't counted, often outweigh it."]}, "run_times": {"this_property": ["Our DFT code, r²SCAN single point with electric field gradients (12 atoms, 1,125 k-points, 800 eV cutoff): 58 s on 16 vCPUs (AMD EPYC).", "Our DFT code, r²SCAN single point with electric field gradients (12 atoms, 540 k-points, 800 eV cutoff): 1.7 min on 4 vCPUs (AMD EPYC).", "Our DFT code, r²SCAN single point (12 atoms, 540 k-points): 43 s on 4 vCPUs (AMD EPYC).", "Together these used 25 vCPU-minutes."]}}